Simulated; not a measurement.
{"formula": "BaCu3Ge2", "space_group": "C2/m", "property": "orbital make-up of the electronic states", "method": {"name": "r²SCAN, with Löwdin's projections of the states", "program": "our DFT code", "known_error": "In our tests on 61 crystals, our DFT code and VASP agreed within 0.05 eV on a centre and 1 point on a share nine times in ten, but another choice of orbitals often changes a share by 10 to 60% of itself, and typically moves a centre by 0.1 eV, or by 0.3 for an early metal's d and 0.7 for a metal's p."}, "notes": ["Our DFT code projects the states on free atoms' orbitals, made orthogonal by Löwdin's method, and our own script averages over energy, so counts and shares are approximate.", "A shell's centre is the mean energy of the middle 80% of its filled states, over all its element's atoms, and its marks are the means around their 10% and 90% points. Its count includes its share of the bonds, so a formally empty shell has one too.", "Energies are from the Fermi level, and states are counted down to −12 eV, or −17 for Ba 5p, Ge 4s and Ge 4p. A shell may have gaps between its marks, so its centre is a mean and needn't be a level. Weight in a distant band can pull a mark far out, and the centre too.", "Densities of states are of both spins, and are converged to about 5%, except beside narrow peaks and in dips. Those at the Fermi level are averaged over about 0.1 eV, so beside a steep edge they take in its tail.", "The rest of the states lies in shells that aren't named, such as most elements' outer s, or in no orbital, as between the atoms. Most metals' empty p shells aren't projected on, so their neighbours' counts and shares take in part of that weight.", "The empty d shell of Ba is projected on for the shares, and not for the counts.", "The d shell of Ba is wide enough to take in part of the neighbours' states, so its weight at the Fermi level can be too high.", "These states are calculated without spin–orbit coupling, which would split Ba 5p."], "structure": {"cell": {"a": 16.015, "b": 4.147, "c": 7.471, "beta": 112.96}, "sites": [["Ba", "4i", 0.1521, 0, 0.0718], ["Cu", "4i", 0.0257, 0, 0.3679], ["Cu", "4i", 0.3085, 0, 0.5404], ["Cu", "4i", 0.4171, 0, 0.3746], ["Ge", "4i", 0.1778, 0, 0.636], ["Ge", "4i", 0.4728, 0, 0.7867]], "relaxed_in": "r²SCAN", "starting_structure": "a calculated one from the Alexandria database"}, "values": {"filled_shells": {"Ba 5p": {"electrons_per_atom": 6.0, "centre_eV": -13.53, "lower_mark_eV": -13.8, "upper_mark_eV": -12.6}, "Cu 3d": {"electrons_per_atom": 9.7, "centre_eV": -3.21, "lower_mark_eV": -4.3, "upper_mark_eV": -2.2}, "Ge 4s": {"electrons_per_atom": 1.6, "centre_eV": -8.53, "lower_mark_eV": -10.2, "upper_mark_eV": -3.0}, "Ge 4p": {"electrons_per_atom": 3.5, "centre_eV": -2.76, "lower_mark_eV": -6.0, "upper_mark_eV": -0.5}}, "states_at_the_fermi_level_per_eV_per_atom": 0.38, "mean_states_per_eV_per_atom_in_ranges_from_the_fermi_level": {"−1.5 to 0 eV": 0.49, "−0.3 to 0 eV": 0.39, "0 to 0.3 eV": 0.38, "0 to 1.5 eV": 0.29}, "shares_at_the_fermi_level_percent": {"Ge 4p": 46, "Ba 5d": 22, "Cu 3d": 18, "Ge 4s": 2, "the rest": 12}, "states_at_the_fermi_level_per_eV_per_atom_of_its_element": {"Ba 5d": 0.5, "Cu 3d": 0.13, "Ge 4s": 0.026, "Ge 4p": 0.53}}, "ground_state": {"method": "r²SCAN", "program": "our DFT code", "energy_above_hull_meV_per_atom": 54, "magnetic_order": "none"}, "notes_on_the_results": {"notes": ["Within 1.5 eV of the Fermi level the density of states, per eV and atom and averaged over about 0.1 eV, is highest (0.60) at the lower end of that range. Within 1.5 eV of the Fermi level it is lowest (0.21) at +0.95 eV."]}, "run_times": {"this_property": ["Our DFT code, r²SCAN single point with density of states, 2 runs (12 atoms, 405 k-points, 2,890-point k-mesh for the density of states): 1.8 to 2.0 min each on 16 vCPUs (AMD EPYC).", "Of these, the runs added for the analysis of the shells (methods run: r²SCAN) used 32 vCPU-minutes.", "Of these, the runs added for the analysis of the Fermi level (methods run: r²SCAN) used 28 vCPU-minutes.", "A calculation may also rest on runs that weren't added for it."]}}